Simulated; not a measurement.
{"formula": "ScTi5In2", "space_group": "Amm2", "property": "magnetic ground state among collinear orders", "method": {"name": "r²SCAN", "program": "dft", "known_error": "On metals with no moment on V to Ni or in an f shell in our tests, it told rightly whether a magnet has a net moment or is an antiferromagnet in 4 of 7, gave moments to 7 of 18 that have no magnetic order, and made weak magnets' moments several times too large. Its competing phases and elements may have used any of our builds. Put on one zero, their energies agreed within 0.13 meV per atom in nine of ten, but about one magnetic run in fifty ended in another state."}, "notes": ["The moments are spins alone, and a site's is that within a sphere whose radius is about 0.4 of its atom's shortest bond.", "A label such as Ti1 counts that element's sites, in the structure's order.", "The polarisation is averaged over about 0.1 eV.", "r²SCAN can give a metal moments that are too large, or that the real one lacks, and can choose the wrong order."], "caution": "Some of these results are doubtful; see the notes after them.", "structure": {"cell": {"a": 4.876, "b": 5.913, "c": 10.791}, "sites": [["Sc", "2a", 0, 0, 0], ["Ti", "2b", 0.5, 0, 0.3562], ["Ti", "4d", 0, 0.237, 0.2518], ["Ti", "4e", 0.5, 0.2594, 0.611], ["In", "2a", 0, 0, 0.5122], ["In", "2b", 0.5, 0, 0.8462]], "relaxed_in": "r²SCAN", "starting_structure": "a calculated one from the Open Quantum Materials Database"}, "values": {"magnetic_order": "ferromagnetic", "kind_of_order_is_decided_in_this_method": true, "net_moment_μB_per_formula_unit": 8.05, "magnetisation_T": 0.6, "site_moments_μB": {"Sc": 0.33, "Ti1": 1.1, "Ti2": 1.18, "Ti3": 1.24, "In1": -0.09, "In2": -0.09}, "spin_polarisation_at_fermi_level_percent": 5, "list_of_orders": [{"order": "parallel spins", "energy_meV_per_magnetic_atom": 0}, {"order": "spins opposed in none of the Ti2–Ti2 pairs at 2.80 Å, none of the Ti2–Ti3 pairs at 2.87 Å, none of the Ti1–Ti3 pairs at 3.00 Å and all at 3.15 Å", "energy_meV_per_magnetic_atom": 16.4}, {"order": "spins opposed in none of the Ti2–Ti2 pairs at 2.80 Å, none of the Ti2–Ti3 pairs at 2.87 Å, all of the Ti1–Ti3 pairs at 3.00 Å and none at 3.15 Å", "energy_meV_per_magnetic_atom": 17.9}, {"order": "spins opposed in all of the Ti2–Ti2 pairs at 2.80 Å, none of the Ti2–Ti3 pairs at 2.87 Å, half of the Ti1–Ti3 pairs at 3.00 Å and half at 3.15 Å (0.2 to 1.2 μB on Ti)", "energy_meV_per_magnetic_atom": 25}]}, "ground_state": {"method": "r²SCAN", "program": "dft", "energy_above_hull_meV_per_atom": 39}, "notes_on_the_results": {"notes": ["By their coarse meshes of k-points, the list's energies can be several meV off.", "The search of magnetic orders also led to another form, with space group Pm and 19.34 Å³ per atom, which is 8 meV per atom lower, and which the energy above the hull doesn't count. That form is ferromagnetic, with moments of up to 1.28 μB within atomic spheres.", "This is the lowest state, but for one that is told of below, found from 21 collinear starts. The list's distances and energies, per Ti, are from rougher runs with fewer k-points, on the structure relaxed from parallel spins. With the two compared states relaxed and with the full k-points, the best other state (spins opposed in all of the Ti2–Ti2 pairs at 2.80 Å, none of Ti2–Ti3 at 2.87 Å, half of Ti1–Ti3 at 3.00 Å and half at 3.15 Å) lies 10.9 meV per Ti higher. The list leaves out further states, from +18.6 up.", "The best other state, which lay at +25 meV per Ti in the rougher runs, has relaxed into a structure that differs from the ground state's by a strain of up to 2.6% and shifts of up to 0.14 Å. A start with parallel spins that is relaxed from there ends in another form, 8 meV per atom below the one whose results are given here. So the difference between the orders holds a change of structure, and isn't only a coupling of the spins."]}}